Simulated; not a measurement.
{"formula": "HfCu2Au8", "space_group": "C2/m", "property": "relaxed structure and formation energy", "method": {"name": "r²SCAN", "program": "our DFT code", "known_error": "On alloys and other crystals with few anions or none in our tests, it missed measured formation enthalpies by 0.05 eV per atom and volumes by 1.5% on average. Its competing phases and elements may have used any of our builds. Put on one zero, their energies agreed within 0.13 meV per atom in nine of ten, but about one magnetic run in fifty ended in another state."}, "notes": ["A learned potential took the relaxation's first steps, and DFT finished it. No distortion of lower symmetry was looked for, except any that an order of spins or orbitals brings, so the crystal may be unstable against one.", "The values with spin–orbit coupling rest on a further run, with no atom moved. All the others leave it out. In our tests on six compounds, our DFT code and VASP differed by 0.01 eV per atom on average in the coupling's effect on the formation energy.", "The hull is built from a list of measured and predicted phases of these elements, in the same method. Most of those were relaxed by a learned potential and then loosely by DFT, which in a few left the potential's cell as it was.", "In our tests the cohesive energies of 22 transition metals missed by 0.4 eV per atom on average, and a compound carries its elements' errors in proportion.", "The states at the Fermi level are averaged over about 0.1 eV.", "A label such as Au1 counts that element's sites, in the structure's order.", "The formation energy is relative to hcp Hf, fcc Cu and fcc Au.", "Our list of phases has no other structure of this formula, so none was compared."], "values": {"formation_energy_eV_per_atom": -0.197, "energy_above_hull_meV_per_atom": 25, "cohesive_energy_eV_per_atom": 3.97, "band_gap_eV": 0.0, "states_at_fermi_level_per_eV_per_atom": 0.24, "unenhanced_sommerfeld_coefficient_mJ_per_K2_per_mol_of_atoms": 0.57, "density_g_per_cm3": 17.03, "volume_Å3_per_atom": 16.68, "magnetic_order": "none", "formation_energy_with_spin_orbit_eV_per_atom": -0.212, "band_gap_with_spin_orbit_eV": 0.0, "states_at_fermi_level_with_spin_orbit_per_eV_per_atom": 0.25, "dimensions_of_bonding": 3, "is_polar": false, "nearest_neighbours_Å": {"Cu–Au": 2.68, "Hf–Au": 2.83}, "neighbours": {"Hf": "12 Au at 2.83 to 2.93 Å [cuboctahedron]", "Cu": "10 Au at 2.68 to 2.94 Å and 2 Cu at 3.01 Å [cuboctahedron]", "Au1": "3 Cu (2 at 2.68 and 1 at 2.79 Å), 8 Au at 2.82 to 3.23 Å and 1 Hf at 2.91 Å", "Au2": "3 Cu (1 at 2.75 and 2 at 2.94 Å), 8 Au at 2.81 to 2.91 Å and 1 Hf at 2.83 Å [cuboctahedron]", "Au3": "3 Cu (1 at 2.70 and 2 at 2.76 Å), 7 Au at 2.82 to 2.98 Å and 2 Hf at 2.93 Å [cuboctahedron]", "Au4": "1 Cu at 2.82 Å, 9 Au at 2.84 to 2.99 Å and 2 Hf at 2.90 Å [cuboctahedron]"}, "shortest_distances_of_other_pairs_Å": {"Hf–Cu": 3.96}, "lowest_mixture_of_other_formulas": [{"formula": "CuAu2", "space_group": "I4/mmm", "share_of_atoms": 0.545, "formation_energy_eV_per_atom": -0.046, "structure_is_from": "Alexandria"}, {"formula": "HfAu4", "space_group": "Pnma", "share_of_atoms": 0.455, "formation_energy_eV_per_atom": -0.433, "structure_is_by_analogy": true}], "energy_above_that_mixture_meV_per_atom": 25}, "structure": {"cell": {"a": 14.503, "b": 4.085, "c": 6.531, "beta": 108.53}, "sites": [["Hf", "2a", 0, 0, 0], ["Cu", "4i", 0.2771, 0, 0.3599], ["Au", "4i", 0.1046, 0, 0.4619], ["Au", "4i", 0.1813, 0, 0.923], ["Au", "4i", 0.355, 0, 0.7947], ["Au", "4i", 0.4552, 0, 0.2698]], "relaxed_in": "r²SCAN", "before_relaxation": {"source": "a calculated one from the Alexandria database", "space_group": "C2/m", "cell": {"a": 14.631, "b": 4.146, "c": 6.596, "beta": 108.63}, "sites": [["Hf", "2a", 0, 0, 0], ["Cu", "4i", 0.2768, 0, 0.361], ["Au", "4i", 0.1034, 0, 0.4606], ["Au", "4i", 0.1813, 0, 0.9233], ["Au", "4i", 0.3559, 0, 0.7964], ["Au", "4i", 0.4551, 0, 0.2688]]}}, "notes_on_the_results": {"notes": ["No lower state came from starting with parallel or opposed spins."]}, "run_times": {"relaxation_and_ground_state": ["The learned potential PET-MAD, first guess at the structure, which DFT may not use (11 atoms): 12 s on 4 vCPUs (AMD EPYC).", "Our DFT code, r²SCAN single point, 5 runs (11 atoms): from 13 s (200 k-points, light settings) to 17 s (192 k-points, light settings) on 4 vCPUs (AMD EPYC), summing to 77 s.", "Our DFT code, r²SCAN single point, 8 runs: from 10 s (11 atoms, 200 k-points, spin-polarised, light settings) to 40 s (22 atoms, 120 k-points, spin-polarised, light settings) on 16 vCPUs, summing to 2.9 min.", "Our DFT code, r²SCAN relaxation, 2 runs (11 atoms): 15 s (225 k-points, 5 steps) and 52 s (512 k-points, 4 steps) on 16 vCPUs.", "Our DFT code, r²SCAN single point with band energies (11 atoms, 240 k-points, bands at 366 k-points): 26 s on 16 vCPUs (AMD EPYC).", "Our DFT code, r²SCAN single point with density of states (11 atoms, 135 k-points, 1,080-point k-mesh for the density of states): 17 s on 16 vCPUs (AMD EPYC).", "Our DFT code, r²SCAN+SOC single point with density of states (11 atoms, 135 k-points, 1,080-point k-mesh for the density of states): 52 s on 16 vCPUs (AMD EPYC).", "Together these used 95 vCPU-minutes."]}}